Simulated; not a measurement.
{"formula": "C3H12Ag2Br2N6S3", "space_group": "P2/c", "property": "refractive index and optical absorption", "method": {"name": "r²SCAN+rVV10 by independent particles, moved to HSE06's gap, without excitons, local fields, phonons or spin–orbit coupling", "program": "dft", "known_error": "In our tests on 54 crystals with direct gaps over 1.2 eV, it missed the refractive index measured below the gap by 3% on average, while Abbe numbers were about a quarter too high, and absorption near the edge was often only half the measured."}, "notes": ["Local fields would lower the index and the absorption most for light polarised perpendicular to its chains.", "The onsets share the error of HSE06's gap. In our tests on 80 compounds of Cu or Ag, HSE06 missed the measured gap by 0.35 eV on average, and was usually too narrow.", "The remaining notes are on the crystal's structure and ground state.", "r²SCAN+rVV10 puts Cu's and Ag's filled d levels too high, so such a compound's gap is typically 0.6 to 1.1 eV too narrow, and can close."], "values": {"refractive_index_at_long_wavelengths": 1.91, "electronic_permittivity": 3.64, "refractive_index_at_589_nm": 1.96, "refractive_index_at_589_nm_by_polarisation": {"at 34° from a": 1.79, "along b": 2.02, "at 38° from c": 2.06}, "birefringence_at_long_wavelengths": 0.255, "birefringence_at_589_nm": 0.279, "abbe_number": 23, "onset_of_direct_absorption_at_1_per_μm_eV": 4.07, "onset_above_band_gap_eV": 0.08, "onset_of_direct_absorption_at_10_per_μm_eV": 4.54, "direct_absorption_at_589_nm_per_μm": 0, "efficiency_of_an_ideal_solar_cell_0.5_μm_thick_by_direct_absorption_percent": 0.0}, "structure": {"cell": {"a": 4.157, "b": 8.192, "c": 20.437, "beta": 93.62}, "sites": [["Ag", "4g", 0.4697, 0.0483, 0.3222], ["C", "2e", 0, 0.3681, 0.25], ["C", "4g", 0.0808, 0.2389, 0.5946], ["N", "4g", -0.0079, 0.3829, 0.5693], ["N", "4g", 0.0282, 0.1051, 0.9361], ["N", "4g", 0.1776, 0.4483, 0.2952], ["H", "4g", 0.0297, 0.0066, 0.0821], ["H", "4g", 0.0858, 0.4875, 0.5885], ["H", "4g", 0.1607, 0.3886, 0.9713], ["H", "4g", 0.1804, 0.1139, 0.9768], ["H", "4g", 0.1893, 0.4282, 0.7948], ["H", "4g", 0.3034, 0.3877, 0.3319], ["S", "2e", 0, 0.1562, 0.25], ["S", "4g", 0.3185, 0.2311, 0.6663], ["Br", "4g", 0.4564, 0.2546, 0.074]], "relaxed_in": "r²SCAN+rVV10", "starting_structure": "a calculated one from the Materials Project"}, "ground_state": {"method": "r²SCAN+rVV10", "program": "dft", "energy_above_hull_meV_per_atom": 53, "magnetic_order": "none"}, "notes_on_the_results": {"notes": ["Every transition is moved up by 0.84 eV, which makes the least direct gap 3.98 eV, as in HSE06. That is also its band gap.", "The transition across r²SCAN+rVV10's least direct gap, at Γ, is weak: its Kane energy 2|p|²/m is 0.77 eV, as a mean over polarisations. That is summed over the 2 transitions within about 0.03 eV of the lowest. The first transition at that point whose mean Kane energy is 1 eV or more lies 0.90 eV higher.", "Some polarisation reaches 1 per μm at 4.00 eV, and at 4.49 eV all of them do, a spread of 0.49 eV. The first polarisation lies at 19° from a and the last along c, 76° apart.", "Up to 11 eV, the mean ε₂, smoothed by 0.1 eV, has peaks of 3.6 at 5.6 eV, 4.0 at 6.6 eV, 3.6 at 8.8 eV and 4.0 at 10.5 eV."]}, "run_times": {"this_property": ["HSE06 single point with band energies (56 atoms, 15 k-points, bands at 7 k-points): 53 s on 32 vCPUs (Intel Xeon).", "r²SCAN+rVV10 single point with independent-particle optics (56 atoms, 24 k-points, 279 bands, k·p interpolation between the k-points): 80 s on 16 vCPUs (Intel Xeon).", "r²SCAN+rVV10 single point with independent-particle optics (56 atoms, 24 k-points, 1 k-point for the optics, 84 empty bands): 45 s on 16 vCPUs (Intel Xeon).", "Together these used 62 vCPU-minutes."]}}